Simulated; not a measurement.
{"formula": "VFeCoZn", "space_group": "F-43m", "property": "Bader charges", "method": {"name": "r²SCAN, with Bader's analysis of the density", "program": "our DFT code", "known_error": "In our tests on over 100 crystals, our DFT code's and VASP's mean charges of an element differed by 0.01 e in the median, and by about 0.3 e at most, in perchlorates, where our DFT code's match a calculation with all the electrons."}, "notes": ["A Bader charge is not an oxidation state: in a salt it's usually smaller, and in an alloy it also counts how the atoms share the space.", "Our own script averages the atoms' charges, and gives any maximum of the density on a bond between two like atoms of a non-metal or metalloid to those atoms.", "Electrons between the atoms, as in an electride, count as an atom's unless the density has a maximum there.", "The remaining notes are on the crystal's structure and ground state.", "r²SCAN puts the magnetic metals Cr, Fe and Co too low in energy beside many of their compounds, so one that has been made can seem unstable, most of all where that element is among its competing phases.", "r²SCAN can give a metal moments that are too large, or that the real one lacks, and can choose the wrong order."], "caution": "The crystal's structure or ground state is in some doubt; see the notes after the results.", "values": {"mean_charges_e": {"V": 0.92, "Fe": -0.29, "Co": -0.51, "Zn": -0.11}, "mean_basin_volumes_Å3": {"V": 10.1, "Fe": 12.6, "Co": 13.0, "Zn": 11.8}}, "structure": {"cell": {"a": 5.751}, "sites": [["V", "4a", 0, 0, 0], ["Fe", "4c", 0.25, 0.25, 0.25], ["Co", "4d", 0.75, 0.75, 0.75], ["Zn", "4b", 0.5, 0.5, 0.5]], "relaxed_in": "r²SCAN", "starting_structure": "a calculated one from the Open Quantum Materials Database"}, "ground_state": {"method": "r²SCAN", "program": "our DFT code", "energy_above_hull_meV_per_atom": 110, "magnetic_order": "antiferromagnetic"}, "notes_on_the_results": {"notes": ["The remaining notes are on the crystal's structure and ground state.", "In its magnetic order, a distortion strains the crystal by up to 1.7%, which is averaged out in the structure that is given."]}, "run_times": {"this_property": ["Our DFT code, r²SCAN single point with Bader charges (8 atoms, 864 k-points, spin-polarised): 2.6 min on 4 vCPUs (AMD EPYC)."]}}